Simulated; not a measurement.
{"formula": "Ca3Zn2Al7", "space_group": "R-3m", "property": "Bader charges", "method": {"name": "r²SCAN, with Bader's analysis of the density", "program": "our DFT code", "known_error": "In our tests on over 100 crystals, our DFT code's and VASP's mean charges of an element differed by 0.01 e in the median, and by about 0.3 e at most, in perchlorates, where our DFT code's match a calculation with all the electrons."}, "notes": ["Sites are numbered by element in the order of the structure's list, and are given only where an element's atoms differ by 0.05 e or more.", "A Bader charge is not an oxidation state: in a salt it's usually smaller, and in an alloy it also counts how the atoms share the space.", "Our own script averages the atoms' charges, and gives any maximum of the density on a bond between two like atoms of a non-metal or metalloid to those atoms.", "Electrons between the atoms, as in an electride, count as an atom's unless the density has a maximum there."], "values": {"mean_charges_e": {"Ca": 1.3, "Zn": -1.16, "Al": -0.22}, "charges_of_unlike_sites_e": {"Ca1": 1.36, "Ca2": 1.26, "Al1": -0.36, "Al2": -0.2}, "mean_basin_volumes_Å3": {"Ca": 14.5, "Zn": 22.5, "Al": 21.2}}, "structure": {"cell": {"a": 5.606, "c": 26.137}, "sites": [["Ca", "3a", 0, 0, 0], ["Ca", "6c", 0, 0, 0.1421], ["Zn", "6c", 0, 0, 0.3352], ["Al", "3b", 0, 0, 0.5], ["Al", "18h", 0.1636, 0.8364, 0.2529]], "relaxed_in": "r²SCAN", "starting_structure": "a calculated one from the Alexandria database"}, "ground_state": {"method": "r²SCAN", "program": "our DFT code", "energy_above_hull_meV_per_atom": 22, "magnetic_order": "none"}, "run_times": {"this_property": ["Our DFT code, r²SCAN single point with Bader charges (12 atoms, 392 k-points): 29 s on 4 vCPUs (AMD EPYC)."]}}